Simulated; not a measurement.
{"series": "Ir(PF3)4* → Ir(PF3)3* + PF3*, on the clean faces of conductors", "what_changes": "the face", "about": "These values are gathered from the members' own records, and the series may have further members that aren't given here. A pair of members is compared in the methods that have both. The methods disagree on it if two put it in opposite orders, each by more than any stated margin, and it's otherwise too close to tell if one is within that margin. Signs are counted likewise. A percentage is null where the mean size is within the margin. Agreement between methods doesn't show that they're right.", "quantities": [{"quantity": "the reaction's energy, in eV", "methods_and_checks": ["Plane-wave PAW DFT. rev-vdW-DF2 made the structures and vibrations, from starts that learned potentials proposed, and r²SCAN+rVV10, optB88-vdW and RPBE are single points on those structures. optB88-vdW is close kin to rev-vdW-DF2, so their agreement shows little, and RPBE has no dispersion, so it binds large fragments too weakly. A star marks what is adsorbed. Each fragment is alone in its cell on a clean face, where a film that grows is crowded and rough. Energies are electronic, with no zero-point energy unless they say so. Against 9 binding energies of H, O and small molecules on Ru, Rh and Ir, derived from measurements, the mean absolute error was 0.33 eV (29% of the mean size) in rev-vdW-DF2, 0.49 (43%) in r²SCAN+rVV10, 0.33 (29%) in optB88-vdW and 0.29 (25%) in RPBE. In rev-vdW-DF2, all of them were too strong. RPBE's error is mostly that of NH₃ and two alkanes, which it binds too weakly or not at all. In rev-vdW-DF2, 7 differences between them of over 0.2 eV (0.61 on average) were 25% off, and 100% had the right sign. So rev-vdW-DF2 missed our pass mark (0.2 eV and 25%, with differences under 50% off and 85% right in sign). Trends between faces are barely tested. No measured case had a halogen, a precursor or a large ligand, or was on Mo or a compound. In all 26 whole reactions that were checked against tabulated enthalpies (of metal halides, carbonyls and RuO₄), all four methods put the way from the gaseous precursor to the film too far uphill, by a mean 1.6 to 1.9 eV a molecule (47% to 57% of the mean size). Their spread doesn't show this error, and how it's shared among the steps is unknown."], "members": [{"member": "Ir(111)", "rev-vdW-DF2": -2.5, "r²SCAN+rVV10": -2.26, "optB88-vdW": -2.63, "RPBE": -3.26}, {"member": "IrAl(110)", "rev-vdW-DF2": -2.21, "r²SCAN+rVV10": -2.39, "optB88-vdW": -2.23, "RPBE": -2.62}, {"member": "IrSi(011)", "rev-vdW-DF2": -1.78, "r²SCAN+rVV10": -2.02, "optB88-vdW": -1.63, "RPBE": -2.29}], "agreement": {"margin": 0.05, "all methods but RPBE": {"on_each_member's_sign": {"agree": 3, "disagree": 0}, "on_each_pair's_order": {"agree": 2, "disagree": 1}}, "all methods": {"on_each_member's_sign": {"agree": 3, "disagree": 0}, "on_each_pair's_order": {"agree": 2, "disagree": 1}}, "r²SCAN+rVV10 against rev-vdW-DF2": {"on_each_member's_sign": {"agree": 3, "disagree": 0}, "on_each_pair's_order": {"agree": 2, "disagree": 1}, "mean_difference": -0.06, "mean_absolute_difference_as_percent_of_the_mean_size": 10.2, "mean_absolute_difference_in_changes_between_members_as_percent_of_their_mean_size": 66.7}, "optB88-vdW against rev-vdW-DF2": {"on_each_member's_sign": {"agree": 3, "disagree": 0}, "on_each_pair's_order": {"agree": 3, "disagree": 0}, "mean_difference": 0.0, "mean_absolute_difference_as_percent_of_the_mean_size": 4.6, "mean_absolute_difference_in_changes_between_members_as_percent_of_their_mean_size": 38.9}, "RPBE against rev-vdW-DF2": {"on_each_member's_sign": {"agree": 3, "disagree": 0}, "on_each_pair's_order": {"agree": 3, "disagree": 0}, "mean_difference": -0.56, "mean_absolute_difference_as_percent_of_the_mean_size": 25.9, "mean_absolute_difference_in_changes_between_members_as_percent_of_their_mean_size": 48.6}}}, {"quantity": "the barrier, as the rise from the reactants to the highest of them, the top and the products, in eV", "methods_and_checks": ["Plane-wave PAW DFT. rev-vdW-DF2 made the structures and vibrations, from starts that learned potentials proposed, and r²SCAN+rVV10, optB88-vdW and RPBE are single points on those structures. optB88-vdW is close kin to rev-vdW-DF2, so their agreement shows little, and RPBE has no dispersion, so it binds large fragments too weakly. A star marks what is adsorbed. Each fragment is alone in its cell on a clean face, where a film that grows is crowded and rough. Energies are electronic, with no zero-point energy unless they say so. Against 15 barriers of small molecules on Ru, Rh, Ir and NiAl, derived from measurements (three are those of functionals that match molecular beams, one of them RPBE), the mean absolute error was 0.41 eV (46% of the mean size) in rev-vdW-DF2, 0.50 (55%) in r²SCAN+rVV10, 0.35 (39%) in optB88-vdW and 0.16 (18%) in RPBE. On average rev-vdW-DF2 put the 7 from the gas 0.56 eV (77%) too low, the 5 splittings on the surface 0.29 eV (31%) too low and the 3 recombinations 0.28 eV (22%) too high. In rev-vdW-DF2, 29 differences between them of over 0.2 eV (0.87 on average) were 58% off, and 86% had the right sign. So rev-vdW-DF2 missed our pass mark (0.2 eV and 25%, with differences under 50% off and 85% right in sign). RPBE met it. Trends between faces are barely tested. No measured case had a halogen, a precursor or a large ligand, or was on Mo or a silicide. In all 26 whole reactions that were checked against tabulated enthalpies (of metal halides, carbonyls and RuO₄), all four methods put the way from the gaseous precursor to the film too far uphill, by a mean 1.6 to 1.9 eV a molecule (47% to 57% of the mean size). Their spread doesn't show this error, and how it's shared among the steps is unknown."]}]}